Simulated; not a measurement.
{"formula": "BiCrSe3", "space_group": "P2_1/m", "property": "orbital make-up of the electronic states", "method": {"name": "r²SCAN+rVV10, with Löwdin's projections of the states", "program": "our DFT code", "known_error": "In our tests on 61 crystals, our DFT code and VASP agreed within 0.05 eV on a centre and 1 point on a share nine times in ten, but another choice of orbitals often changes a share by 10 to 60% of itself, and typically moves a centre by 0.1 eV, or by 0.3 for an early metal's d and 0.7 for a metal's p."}, "notes": ["Our DFT code projects the states on free atoms' orbitals, made orthogonal by Löwdin's method, and our own script averages over energy, so counts and shares are approximate.", "A shell's centre is the mean energy of the middle 80% of its filled states, over all its element's atoms, and its marks are the means around their 10% and 90% points. Its count includes its share of the bonds, so a formally empty shell has one too.", "Energies are from the valence-band top, and states are counted down to −17 eV. A shell may have gaps between its marks, so its centre is a mean and needn't be a level. Weight in a distant band can pull a mark far out, and the centre too.", "The shares of the highest filled and the lowest empty state are means over any states that are degenerate with them. Those within 0.3 eV can differ, since a flatter band nearby can outweigh that state.", "The rest of the states lies in shells that aren't named, such as most elements' outer s, or in no orbital, as between the atoms. Most metals' empty p shells aren't projected on, so their neighbours' counts and shares take in part of that weight.", "These states are calculated without spin–orbit coupling, which would split Bi 6p and Se 4p.", "The remaining notes are on the crystal's structure and ground state.", "Without spin–orbit coupling, the gap in r²SCAN+rVV10 of a compound of Pb, Bi or Po can be far wider than the real one, as it is in PbTe and Bi₂Te₃.", "With spin–orbit coupling a gap in r²SCAN+rVV10 is usually too narrow, so it needn't be nearer the real one than the gap without.", "r²SCAN+rVV10 can choose the wrong magnetic order, or give one to a crystal that really has none."], "caution": "The crystal's structure or ground state is in some doubt; see the notes after the results.", "structure": {"cell": {"a": 6.866, "b": 3.844, "c": 9.473, "beta": 90.4}, "sites": [["Bi", "2e", 0.0803, 0.25, 0.2009], ["Cr", "2e", 0.4256, 0.25, 0.8296], ["Se", "2e", 0.125, 0.25, 0.6557], ["Se", "2e", 0.4416, 0.25, 0.3244], ["Se", "2e", 0.704, 0.25, 0.0123]], "relaxed_in": "r²SCAN+rVV10", "starting_structure": "a calculated one from the Alexandria database"}, "values": {"filled_shells": {"Bi 6s": {"electrons_per_atom": 1.9, "centre_eV": -10.92, "lower_mark_eV": -14.5, "upper_mark_eV": -4.3}, "Bi 6p": {"electrons_per_atom": 2.4, "centre_eV": null, "lower_mark_eV": null, "upper_mark_eV": -1.9}, "Cr 3d": {"electrons_per_atom": 4.7, "centre_eV": -2.53, "lower_mark_eV": -4.8, "upper_mark_eV": -1.4}, "Se 4p": {"electrons_per_atom": 4.5, "centre_eV": -3.1, "lower_mark_eV": -5.3, "upper_mark_eV": -1.3}}, "shares_within_0.3_eV_of_the_valence_band_top_percent": {"Se 4p": 70, "Cr 3d": 14, "Bi 6s": 7, "Bi 6p": 4, "the rest": 4}, "shares_within_0.3_eV_of_the_conduction_band_bottom_percent": {"Cr 3d": 44, "Se 4p": 32, "Bi 6p": 13, "Bi 6s": 2, "the rest": 9}, "shares_of_the_highest_filled_state_percent": {"Se 4p": 79, "Bi 6s": 8, "Cr 3d": 7, "Bi 6p": 3, "the rest": 3}, "shares_of_the_lowest_empty_state_percent": {"Cr 3d": 49, "Se 4p": 20, "Bi 6p": 16, "Bi 6s": 2, "the rest": 14}, "other_spins_edge_below_the_valence_band_top_eV": 0.0, "other_spins_edge_above_the_conduction_band_bottom_eV": 0.88, "top_and_bottom_have_opposite_spins": false}, "ground_state": {"method": "r²SCAN+rVV10", "program": "our DFT code", "energy_above_hull_meV_per_atom": 60, "magnetic_order": "ferromagnetic"}, "notes_on_the_results": {"notes": ["Part of Bi 6p lies far down, among the s bands, which pull its lower mark down to −11.9 eV, and can pull its centre too, which comes out at −4.61 eV, so neither is given as a value.", "The remaining notes are on the crystal's structure and ground state.", "The crystal lies 60 meV per atom above another structure of this formula, one built by analogy with a form of CrSbSe₃, in space group Pnma."]}, "run_times": {"this_property": ["Our DFT code, r²SCAN+rVV10 single point with density of states (10 atoms, 120 k-points, 720-point k-mesh for the density of states, spin-polarised): 83 s on 16 vCPUs (AMD EPYC)."]}}